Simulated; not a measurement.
{"material": "amorphous Ga₅₂In₃₉Sn₉ oxide", "family": "amorphous oxide semiconductors", "design": {"base": "Ga", "second": "In", "second_percent": 39, "third": "Sn", "third_percent": 9, "fourth": null, "fourth_percent": 0}, "nominal_atomic_percent": {"Ga": 20.43, "In": 15.32, "O": 60.71, "Sn": 3.54}, "method": "One cell of this glass, which learned potentials quenched from the melt and DFT then relaxed. One cell's values scatter about the glass's. Springs kept the hot anions from pairing. So fast a quench leaves more disorder than a real glass has, and the composition may really crystallise or unmix. VASP then calculated the cells in r²SCAN+rVV10 at one k-point, without spin. A cell counts as relaxed if no force is over 0.15 eV/Å. A learned potential proposes how the ions follow a strain or a field, and directions in which it slides are pinned. That can leave one cell's modulus a fifth too high. The moduli are Voigt's averages, an upper bound. Neighbours are counted within 1.32 times the cation's usual distance to its three nearest anions, and their means are over the cations. The mean bond length averages each kind of bond's median. The formation energy is from the elements' crystals and molecules, whose runs had their own cutoff and k-meshes, with no correction. The electrons' responses are plain r²SCAN's. ε∞ is from our DFT code, by perturbation theory on a 3×3×3 mesh, with the cells as VASP had relaxed them. The ions' part of κ is VASP's, with Born charges from a finite field at one k-point. The spectrum is VASP's, of independent electrons on a 3×3×3 mesh, with the empty bands raised by HSE06's shift. Tauc's line is fitted where α is 30,000 to 200,000 per cm, and no gap is given where it ends well below the cells' lowest transitions. The index is at 633 nm, from our DFT code's ε∞, with that spectrum's dispersion.", "check_against_measurements": {"summary": "Against measurements on dense films and bulk glasses of oxides and oxynitrides, this method's mean error, and its root-mean-square error in a change, were: density 1% low and 5% (45 cases); Young's modulus 18% low and 21% (29 cases); index 1% high and 3% (34 cases); dielectric constant κ 3% low and 37% (76 cases); Tauc gap 13% low and 23% (31 cases, and 1 with no value). Over amorphous materials of all sorts, they were 1% high and 2% for 50 bond lengths, and 1% high and 13% for 53 coordination numbers. No formation energy or thermal conductivity was compared. Those cases had ε∞ from VASP's finite field at one k-point, so the index and κ with our DFT code's ε∞ haven't been compared with measurements.", "properties": {"density": {"bar": "met", "least_change_taken_as_resolved": "12%"}, "Young's modulus": {"bar": "missed, with an error in a change of 21% (23% among films), against a bar of 11% and 64% for predicting no change", "least_change_taken_as_resolved": "26%"}, "refractive index": {"bar": "missed, with an error in a change of 4.1% among films, against a bar of 3.5% and 19% for predicting no change", "least_change_taken_as_resolved": "7%"}, "dielectric constant κ": {"bar": "missed, with an error in a change of 37% (45% among films), against a bar of 15% and 90% for predicting no change", "least_change_taken_as_resolved": "57%"}, "mean bond length": {"bar": "missed, with an error in a change of 2.7% among films, against a bar of 2% and 22% for predicting no change", "least_change_taken_as_resolved": "4%"}, "mean coordination number": {"bar": "missed, with an error in a change of 13% (15% among films), against a bar of 10% and 69% for predicting no change", "least_change_taken_as_resolved": "17%"}}}, "atoms_in_the_cell": {"Ga": 20, "In": 16, "O": 60, "Sn": 3}, "density_g_per_cm3": 6.076, "youngs_modulus_gpa": 103.592, "mean_coordination": 5.103, "mean_bond_length_angstrom": 2.024, "formation_energy_ev_per_atom": -1.879, "static_dielectric_constant": 14.719, "refractive_index": 2.062, "bulk_modulus_gpa": 98.017, "shear_modulus_gpa": 39.125, "electronic_dielectric_constant": 4.06, "hse06_gap_between_levels_at_gamma_ev": 2.677, "failures": [], "structure_from_the_learned_potential": {"cubic_cell_side_angstrom": 10.774, "positions_angstrom": {"Ga": [[7.419, 5.617, 1.689], [0.234, 0.398, 6.399], [2.153, 9.276, 4.276], [6.607, 3.859, 7.614], [6.592, 1.78, 4.299], [8.93, 9.795, 4.592], [0.842, 10.655, 9.734], [1.119, 3.396, 9.894], [4.668, 9.392, 1.257], [4.804, 3.623, 1.852], [7.403, 0.027, 2.048], [8.523, 5.103, 9.702], [9.427, 8.861, 0.587], [8.772, 7.197, 5.797], [4.143, 0.703, 3.592], [0.058, 5.791, 1.061], [10.605, 10.609, 2.301], [1.756, 8.4, 1.081], [3.374, 5.666, 10.183], [0.703, 1.966, 4.047]], "In": [[3.424, 8.512, 9.176], [9.111, 3.817, 5.322], [9.719, 3.086, 1.757], [0.468, 6.282, 4.327], [6.193, 5.16, 4.576], [2.489, 1.493, 1.25], [9.286, 2.095, 8.434], [6.468, 7.216, 9.242], [6.912, 2.38, 0.126], [3.814, 3.169, 5.35], [3.291, 6.738, 6.344], [1.288, 3.997, 6.879], [5.932, 8.368, 4.074], [3.845, 2.326, 9.045], [6.198, 10.431, 9.288], [3.712, 10.76, 6.568]], "O": [[8.11, 2.942, 6.969], [0.624, 3.992, 0.749], [7.501, 0.241, 3.981], [7.48, 6.231, 10.769], [6.125, 9.385, 2.334], [8.683, 3.306, 10.15], [9.338, 7.444, 7.564], [5.911, 2.803, 9.007], [1.666, 6.231, 7.58], [3.628, 10.734, 1.947], [4.074, 2.579, 0.509], [0.106, 9.032, 8.869], [1.41, 5.946, 2.51], [2.037, 7.046, 10.224], [2.712, 4.17, 9.323], [6.79, 8.866, 7.965], [3.556, 8.657, 7.16], [5.383, 1.901, 2.857], [10.029, 7.955, 4.653], [7.966, 5.644, 5.474], [7.591, 8.572, 5.217], [5.021, 1.342, 5.359], [0.001, 7.677, 1.031], [2.927, 2.32, 7.1], [7.366, 3.384, 4.222], [8.914, 9.601, 2.256], [7.346, 5.405, 8.327], [4.016, 9.794, 4.488], [2.635, 1.899, 3.881], [6.314, 0.41, 0.456], [3.924, 5.305, 1.145], [0.617, 1.551, 2.112], [8.114, 0.419, 8.819], [4.46, 6.544, 8.948], [10.197, 5.857, 9.932], [10.557, 5.2, 5.908], [1.776, 1.617, 10.061], [9.23, 5.2, 1.876], [4.348, 4.411, 3.501], [9.404, 10.219, 6.402], [5.363, 4.284, 6.333], [10.355, 0.273, 4.12], [0.281, 2.205, 5.887], [0.036, 3.578, 8.459], [8.334, 1.616, 1.584], [10.411, 3.446, 3.682], [2.279, 9.682, 10.524], [4.676, 6.802, 4.69], [4.317, 0.26, 8.559], [0.117, 0.724, 8.239], [6.531, 4.004, 1.37], [8.265, 8.67, 10.034], [2.228, 7.448, 4.547], [1.292, 9.456, 2.644], [3.467, 7.97, 1.865], [2.588, 4.866, 5.491], [10.463, 10.432, 0.398], [1.76, 10.358, 5.763], [6.515, 6.494, 2.957], [5.139, 8.814, 10.349]], "Sn": [[8.831, 9.374, 8.175], [0.321, 7.076, 8.67], [3.412, 6.217, 2.949]]}}, "structure_relaxed_by_dft": {"cubic_cell_side_angstrom": 10.752, "positions_angstrom": {"Ga": [[7.414, 5.625, 1.685], [0.212, 0.406, 6.347], [2.143, 9.243, 4.279], [6.58, 3.848, 7.59], [6.592, 1.776, 4.309], [8.911, 9.727, 4.566], [0.832, 10.637, 9.709], [1.097, 3.389, 9.871], [4.664, 9.381, 1.242], [4.814, 3.617, 1.834], [7.375, 0.026, 2.064], [8.52, 5.086, 9.679], [9.389, 8.843, 0.603], [8.759, 7.152, 5.799], [4.148, 0.697, 3.57], [0.087, 5.786, 1.056], [10.581, 10.602, 2.312], [1.76, 8.388, 1.086], [3.371, 5.638, 10.145], [0.705, 1.999, 4.037]], "In": [[3.411, 8.486, 9.145], [9.1, 3.805, 5.327], [9.687, 3.101, 1.765], [0.476, 6.227, 4.31], [6.179, 5.143, 4.551], [2.472, 1.522, 1.259], [9.264, 2.088, 8.412], [6.451, 7.199, 9.22], [6.907, 2.351, 0.125], [3.789, 3.159, 5.329], [3.306, 6.711, 6.343], [1.28, 4.015, 6.886], [5.89, 8.371, 4.099], [3.828, 2.311, 9.022], [6.184, 10.403, 9.26], [3.705, 10.747, 6.555]], "O": [[8.072, 2.908, 6.941], [0.644, 3.979, 0.765], [7.485, 0.221, 4.005], [7.491, 6.245, 10.74], [6.103, 9.367, 2.35], [8.685, 3.288, 10.152], [9.318, 7.411, 7.571], [5.895, 2.794, 8.993], [1.672, 6.224, 7.564], [3.613, 10.728, 1.92], [4.065, 2.576, 0.49], [0.102, 9.019, 8.851], [1.439, 5.939, 2.491], [2.036, 7.022, 10.215], [2.692, 4.154, 9.265], [6.772, 8.841, 7.929], [3.561, 8.646, 7.132], [5.401, 1.893, 2.835], [10.01, 7.916, 4.63], [7.925, 5.608, 5.488], [7.565, 8.521, 5.221], [5.01, 1.338, 5.344], [0.001, 7.671, 1.031], [2.914, 2.287, 7.075], [7.376, 3.38, 4.189], [8.898, 9.575, 2.294], [7.327, 5.388, 8.309], [4.015, 9.762, 4.477], [2.632, 1.9, 3.86], [6.298, 0.388, 0.456], [3.945, 5.301, 1.126], [0.596, 1.573, 2.111], [8.091, 0.422, 8.793], [4.451, 6.513, 8.887], [10.198, 5.841, 9.917], [10.513, 5.22, 5.929], [1.757, 1.614, 10.044], [9.227, 5.213, 1.882], [4.335, 4.389, 3.489], [9.38, 10.167, 6.385], [5.327, 4.272, 6.311], [10.352, 0.286, 4.15], [0.25, 2.241, 5.883], [0.002, 3.594, 8.441], [8.323, 1.603, 1.604], [10.418, 3.512, 3.677], [2.281, 9.664, 10.495], [4.667, 6.774, 4.689], [4.3, 0.255, 8.55], [0.119, 0.731, 8.203], [6.545, 3.998, 1.349], [8.221, 8.685, 10.021], [2.22, 7.416, 4.553], [1.294, 9.45, 2.642], [3.474, 7.96, 1.869], [2.559, 4.852, 5.466], [10.433, 10.414, 0.406], [1.76, 10.337, 5.761], [6.469, 6.495, 2.939], [5.133, 8.775, 10.313]], "Sn": [[8.804, 9.349, 8.152], [0.326, 7.066, 8.653], [3.43, 6.21, 2.937]]}}, "run_times": ["r²SCAN response to a field in our DFT code, 4 runs (99 to 102 atoms): 28 to 34 s each on one H100."]}